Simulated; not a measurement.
{"formula": "CsLi2TlCl6", "space_group": "Cm", "property": "refractive index and optical absorption", "method": {"name": "r²SCAN+rVV10 by independent particles, moved to HSE06's gap, without excitons, local fields, phonons or spin–orbit coupling", "program": "dft", "known_error": "In our tests on 54 crystals with direct gaps over 1.2 eV, it missed the refractive index measured below the gap by 3% on average, while Abbe numbers were about a quarter too high, and absorption near the edge was often only half the measured."}, "notes": ["If p, d or f levels of Tl form a band edge, spin–orbit coupling mixes them, which can brighten a weak or forbidden transition, though not one that parity forbids.", "The onsets share the error of HSE06's gap. In our tests on 150 semiconductors to which it gave 1 to 4 eV, HSE06 missed the measured gap by 0.3 eV on average, and was up to about 1 eV too narrow in ionic ones.", "The remaining notes are on the crystal's structure and ground state.", "The gap of a halide in r²SCAN+rVV10 is typically 25 to 35% too narrow, by our tests."], "values": {"refractive_index_at_long_wavelengths": 1.75, "electronic_permittivity": 3.07, "refractive_index_at_589_nm": 1.81, "refractive_index_at_589_nm_by_polarisation": {"nearly perpendicular to the bc plane": 1.8, "along b": 1.81, "at 3° from c": 1.81}, "birefringence_at_long_wavelengths": 0.015, "birefringence_at_589_nm": 0.017, "abbe_number": 17, "onset_of_direct_absorption_at_1_per_μm_eV": 3.49, "onset_above_band_gap_eV": 0.2, "onset_of_direct_absorption_at_10_per_μm_eV": 3.75, "direct_absorption_at_589_nm_per_μm": 0, "efficiency_of_an_ideal_solar_cell_0.5_μm_thick_by_direct_absorption_percent": 1.3}, "structure": {"cell": {"a": 11.951, "b": 7.282, "c": 8.733, "beta": 132.17}, "sites": [["Cs", "2a", 0, 0, 0], ["Li", "2a", 0.2795, 0, 0.6688], ["Li", "2a", 0.5136, 0, 0.2967], ["Tl", "2a", 0.8178, 0, 0.3422], ["Cl", "2a", 0.0876, 0, 0.6811], ["Cl", "2a", 0.5078, 0, 0.014], ["Cl", "4b", 0.2327, 0.2692, 0.4865], ["Cl", "4b", 0.3249, 0.2439, 0.154]], "relaxed_in": "r²SCAN+rVV10", "starting_structure": "a calculated one from the Alexandria database"}, "ground_state": {"method": "r²SCAN+rVV10", "program": "dft", "energy_above_hull_meV_per_atom": 55, "magnetic_order": "none"}, "notes_on_the_results": {"notes": ["Every transition is moved up by 0.82 eV, which makes the least direct gap 3.40 eV, as in HSE06. The band gap in HSE06 is 3.28 eV, and without phonons nothing is absorbed between the two.", "The transition across r²SCAN+rVV10's least direct gap, at Γ, is weak: its Kane energy 2|p|²/m is 0.17 eV, as a mean over polarisations. The first transition at that point whose mean Kane energy is 1 eV or more lies 0.13 eV higher.", "The polarisations' onsets lie close together: their spread, from where one reaches 1 per μm to where all do, is 0.07 eV.", "Up to 10 eV, the mean ε₂, smoothed by 0.1 eV, has peaks of 1.9 at 4.2 eV, 2.8 at 6.1 eV and 3.7 at 9.3 eV."]}, "run_times": {"this_property": ["HSE06 single point (10 atoms, 32 k-points): 16 s on 16 vCPUs (Intel Xeon).", "r²SCAN+rVV10 single point with independent-particle optics (10 atoms, 4×4×4 k-mesh, 86 bands, k·p interpolation between the k-points): 49 s on 4 vCPUs (Intel Xeon).", "r²SCAN+rVV10 single point with independent-particle optics (10 atoms, 4×4×4 k-mesh, 1 k-point for the optics, 22 empty bands): 49 s on 4 vCPUs (Intel Xeon).", "Together these used 11 vCPU-minutes."]}}